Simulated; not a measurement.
{"formula": "PdAlTe2", "space_group": "R3m", "property": "orbital make-up of the electronic states", "method": {"name": "r²SCAN+rVV10, with Löwdin's projections of the states", "program": "our DFT code", "known_error": "In our tests on 61 crystals, our DFT code and VASP agreed within 0.05 eV on a centre and 1 point on a share nine times in ten, but another choice of orbitals often changes a share by 10 to 60% of itself, and typically moves a centre by 0.1 eV, or by 0.3 for an early metal's d and 0.7 for a metal's p."}, "notes": ["Our DFT code projects the states on free atoms' orbitals, made orthogonal by Löwdin's method, and our own script averages over energy, so counts and shares are approximate.", "A shell's centre is the mean energy of the middle 80% of its filled states, over all its element's atoms, and its marks are the means around their 10% and 90% points. Its count includes its share of the bonds, so a formally empty shell has one too.", "Energies are from the Fermi level, and states are counted down to −12 eV, or −17 for Al 3p, Te 5s and Te 5p. A shell may have gaps between its marks, so its centre is a mean and needn't be a level. Weight in a distant band can pull a mark far out, and the centre too.", "Densities of states are of both spins, and are converged to about 5%, except beside narrow peaks and in dips. Those at the Fermi level are averaged over about 0.1 eV, so beside a steep edge they take in its tail.", "The rest of the states lies in shells that aren't named, such as most elements' outer s, or in no orbital, as between the atoms. Most metals' empty p shells aren't projected on, so their neighbours' counts and shares take in part of that weight.", "These states are calculated without spin–orbit coupling, which would split Te 5p."], "structure": {"cell": {"a": 4.024, "c": 21.742}, "sites": [["Pd", "3a", 0, 0, 0], ["Al", "3a", 0, 0, 0.3848], ["Te", "3a", 0, 0, 0.1226], ["Te", "3a", 0, 0, 0.6052]], "relaxed_in": "r²SCAN+rVV10", "starting_structure": "a calculated one from the Alexandria database"}, "values": {"filled_shells": {"Pd 4d": {"electrons_per_atom": 9.3, "centre_eV": -3.8, "lower_mark_eV": -5.4, "upper_mark_eV": -1.8}, "Al 3p": {"electrons_per_atom": 1.9, "centre_eV": null, "lower_mark_eV": null, "upper_mark_eV": -1.3}, "Te 5s": {"electrons_per_atom": 1.8, "centre_eV": -11.2, "lower_mark_eV": -12.3, "upper_mark_eV": -5.6}, "Te 5p": {"electrons_per_atom": 4.2, "centre_eV": -2.89, "lower_mark_eV": -5.6, "upper_mark_eV": -0.6}}, "states_at_the_fermi_level_per_eV_per_atom": 0.41, "mean_states_per_eV_per_atom_in_ranges_from_the_fermi_level": {"−1.5 to 0 eV": 0.57, "−0.3 to 0 eV": 0.46, "0 to 0.3 eV": 0.33, "0 to 1.5 eV": 0.17}, "shares_at_the_fermi_level_percent": {"Te 5p": 73, "Pd 4d": 17, "Al 3p": 3, "Te 5s": 1, "the rest": 5}, "states_at_the_fermi_level_per_eV_per_atom_of_its_element": {"Pd 4d": 0.29, "Al 3p": 0.055, "Te 5s": 0.01, "Te 5p": 0.6}}, "ground_state": {"method": "r²SCAN+rVV10", "program": "our DFT code", "energy_above_hull_meV_per_atom": 83, "magnetic_order": "none"}, "notes_on_the_results": {"notes": ["Part of Al 3p lies far down, among the s bands, which pull its lower mark down to −11.8 eV, and can pull its centre too, which comes out at −4.68 eV, so neither is given as a value.", "Within 1.5 eV of the Fermi level the density of states, per eV and atom and averaged over about 0.1 eV, is highest (0.70) at −1.45 eV. Within 1.5 eV of the Fermi level it is lowest (0.016) at +1.30 eV.", "The remaining notes are on the crystal's structure and ground state.", "The crystal's relaxation began in space group Cm with 4 atoms in the primitive cell, and ended within 0.03 Å of the higher symmetry of space group R3m."]}, "run_times": {"this_property": ["Our DFT code, r²SCAN+rVV10 single point with density of states (4 atoms, 11×11×11 k-mesh, 20×20×20 k-mesh for the density of states): 68 s on 16 vCPUs (AMD EPYC)."]}}